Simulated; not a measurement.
{"formula": "Rb2SrYbAs2", "space_group": "P-4m2", "property": "effective masses", "method": {"name": "r²SCAN+rVV10 without spin–orbit coupling or phonons, as the bare bands' conductivity masses, averaged over each edge's carriers at 300 K", "program": "The DFT code and BoltzTraP2 26.3.1"}, "notes": ["A carrier's mass is the harmonic mean over directions.", "The distance to the next band is the least at one k-point, among the states within 0.1 eV of the edge.", "Spin–orbit coupling on its heavy atoms can change the masses markedly.", "Values are capped at 50 mₑ. A heavier mass is only rough, and the interpolation's noise can make it far too light.", "Coordinates of k are in the reciprocal axes of the conventional cell.", "The remaining notes are on the crystal's structure and ground state.", "r²SCAN binds trivalent Yb too weakly, by about 0.6 eV for each Yb atom beyond its usual error, and divalent YbCl₂ by 0.4, in our tests against measurement.", "r²SCAN puts ytterbium's filled 4f states too high, so the real gap may be much wider than r²SCAN's.", "With spin–orbit coupling a gap in r²SCAN+rVV10 is usually too narrow, so it needn't be nearer the real one than the gap without."], "caution": "Some of these results are doubtful; see the notes after them.", "structure": {"cell": {"a": 5.232, "c": 7.964}, "sites": [["Rb", "2g", 0, 0.5, 0.377], ["Sr", "1a", 0, 0, 0], ["Yb", "1b", 0.5, 0.5, 0], ["As", "2g", 0, 0.5, 0.8103]], "relaxed_in": "r²SCAN+rVV10", "starting_structure": "a calculated one from the Open Quantum Materials Database"}, "values": {"electron_mass_mₑ": 0.59, "electron_masses_by_direction_mₑ": {"in the ab plane": 0.5, "along c": 0.86}, "electron_density_of_states_mass_mₑ": 0.69, "effective_density_of_conduction_states_at_300_K_per_cm3": 1.4e+19, "conduction_bottom_at": "Γ", "distance_to_the_next_conduction_band_eV": 0.74, "hole_mass_mₑ": "over 50", "hole_masses_by_direction_mₑ": {"in the ab plane": "over 50", "along c": "over 50"}, "hole_density_of_states_mass_mₑ": "over 50", "valence_top_at": "near k = (0.31, 0.31, 0)", "distance_to_the_next_valence_band_eV": 0.0}, "ground_state": {"method": "r²SCAN+rVV10", "program": "dft", "energy_above_hull_meV_per_atom": 53, "magnetic_order": "none"}, "notes_on_the_results": {"notes": ["Holes, whose edge lies at a point near k = (0.31, 0.31, 0): 220 mₑ in the ab plane and 630 along c, with a harmonic mean of 280. Their density-of-states mass, with all bands and valleys, is 84 mₑ. At the edge's own wavevector, the next band lies 0.02 eV lower. Among the states within 0.1 eV of the edge, that vertical distance falls to zero.", "HSE06 puts the valence top at M, so the holes' masses may differ from these.", "The gap of these bands, 0.11 eV, is well under HSE06's, 1.32, so their edges may be other states than the real ones, or have other shapes.", "r²SCAN+rVV10 puts ytterbium's filled 4f states too high, so the holes here may be theirs where a real crystal's aren't.", "The remaining notes are on the crystal's structure and ground state.", "Spin–orbit coupling takes the ground state's density of states at the Fermi level from 0.00 to 2.72 per eV per atom."], "on_the_method": {"known_error": "We have no test on bands as narrow as its holes', whose masses depend strongly on the functional, and whose real carriers often hop as small polarons."}}, "run_times": {"this_property": ["r²SCAN+rVV10 single point with band energies, 4 runs (6 atoms, 100 k-points): from 9 s (bands at 39 k-points) to 11 s (bands at 1 k-point) on 4 vCPUs, summing to 42 s.", "r²SCAN+rVV10 single point with band energies, 2 runs (6 atoms, 100 k-points, bands at 320 k-points): 10 to 13 s each on 16 vCPUs.", "BoltzTraP2, band interpolation and Boltzmann transport (6 atoms, 9 bands, 163 irreducible k-points): 3 s on 4 vCPUs (AMD EPYC).", "Together these used 9.1 vCPU-minutes."]}}